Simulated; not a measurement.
{"formula": "K2PdS2", "space_group": "Immm", "property": "refractive index and optical absorption", "method": {"name": "r²SCAN by independent particles, moved to HSE06's gap, without excitons, local fields, phonons or spin–orbit coupling", "program": "our DFT code", "known_error": "In our tests on 54 crystals with direct gaps over 1.2 eV, it missed the refractive index measured below the gap by 3% on average, while Abbe numbers were about a quarter too high, and absorption near the edge was often only half the measured."}, "notes": ["The onsets share the error of HSE06's gap. In our tests on nine compounds of Pd, Pt or Ir without moments, none an oxide, fluoride or chloride, HSE06 missed the measured gap by 0.3 eV on average, either way.", "Coordinates of k are in the reciprocal axes of the conventional cell.", "The remaining notes are on the crystal's structure and ground state.", "The gap in r²SCAN is typically 20 to 30% too narrow, by our tests."], "caution": "Some of these results are doubtful; see the notes after them.", "structure": {"cell": {"a": 3.614, "b": 7.143, "c": 9.363}, "sites": [["K", "4i", 0, 0, 0.3085], ["Pd", "2b", 0, 0.5, 0.5], ["S", "4g", 0, 0.2172, 0]], "relaxed_in": "r²SCAN", "starting_structure": "a calculated one from the Materials Project"}, "values": {"refractive_index_at_long_wavelengths": 2.26, "electronic_permittivity": 5.12, "refractive_index_at_589_nm": 2.45, "refractive_index_at_589_nm_by_polarisation": {"along a": 2.86, "along b": 2.44, "along c": 1.97}, "birefringence_at_long_wavelengths": 0.655, "birefringence_at_589_nm": 0.891, "abbe_number": null, "onset_of_direct_absorption_at_1_per_μm_eV": 2.86, "onset_above_band_gap_eV": 0.62, "onset_of_direct_absorption_at_10_per_μm_eV": 3.08, "direct_absorption_at_589_nm_per_μm": 0, "efficiency_of_an_ideal_solar_cell_0.5_μm_thick_by_direct_absorption_percent": 4.6}, "ground_state": {"method": "r²SCAN", "program": "our DFT code", "energy_above_hull_meV_per_atom": 0, "magnetic_order": "none"}, "repeats": [{"of": "an absorption spectrum", "report": ["Where the record gives no value, any figure that this repeat has for it isn't a value either.", "Optical spectrum by independent particles, in VASP with r²SCAN, on the structure that r²SCAN relaxed in our DFT code, without excitons, local fields, phonons or spin–orbit coupling. It takes from our DFT code what the highest bands add to ε₁. VASP's own direct gap at our DFT code's k-point is 1.83 eV, against 1.84 in our DFT code. VASP's spectrum is moved to the first run's gaps in HSE06, which weren't repeated here.", "It gives: Kane energy of the transition across the least direct gap, 0.00 eV; photon energy at which absorption reaches 1 per μm, 2.88 eV; height of the onset of absorption above the band gap, 0.64 eV; absorption coefficient at 589 nm, 0.00 per μm; spread of the onset of absorption between polarisations, 0.21 eV; refractive index at 589 nm, 2.44; birefringence at 589 nm, 0.875; electronic permittivity by independent particles, 5.10; long-wave birefringence by independent particles, 0.647; limiting solar efficiency of a film 500 nm thick, 4.4%."]}], "notes_on_the_results": {"notes": ["Every transition is moved up by 0.96 eV, which makes the least direct gap 2.79 eV, as in HSE06. The band gap in HSE06 is 2.23 eV, and without phonons nothing is absorbed between the two.", "The transition across r²SCAN's least direct gap, at the zone-boundary point k = (0.5, 0.5, 0.5), is forbidden or nearly so: its Kane energy 2|p|²/m is under 0.01 eV. The first transition at that point whose mean Kane energy is 1 eV or more lies 1.93 eV higher.", "Some polarisation reaches 1 per μm at 2.81 eV, and at 3.04 eV all of them do, a spread of 0.23 eV. By axis, it is first reached at 2.96 eV along a, 2.81 eV along b and 3.04 eV along c. In between, the strongest absorption falls back to 1.4 per μm, at 2.96 eV.", "Up to 10 eV, the mean ε₂, smoothed, has 5 peaks, of which the lowest in energy and the most prominent are 8.6 at 3.8 eV, 5.2 at 4.6 eV, 4.9 at 6.6 eV and 3.8 at 9.2 eV.", "The mean index rises by 0.1967 from 656 to 486 nm, for an Abbe number of 7.4, which doesn't count, since with phonons the crystal would absorb some of that light across its indirect gap.", "Sunlight (AM1.5G) offers 10.0 mA/cm² above the band gap of 2.23 eV, of which a film 500 nm thick on a mirror, with no reflection at its front, absorbs 2.6 by direct transitions. With only the radiative loss of a perfect absorber with that gap, a film's efficiency would be 4.6%. With so indirect a gap a real film also absorbs with a phonon's help, as silicon does, and could be far more efficient.", "The remaining notes are on the crystal's structure and ground state.", "Learned potentials relaxed some other structures of this formula and put them higher, and DFT didn't calculate them, so one may still be lower."]}, "run_times": {"this_property": ["Our DFT code, HSE06 single point with band energies (5 atoms, 135 k-points, bands at 9 k-points): 16 s on 16 vCPUs (AMD EPYC).", "Our DFT code, r²SCAN single point with independent-particle optics, 2 runs (5 atoms, 135 k-points): 6 s (1 k-point for the optics, 15 empty bands) and 62 s (28 empty bands) on 4 vCPUs (AMD EPYC).", "Together these used 8.8 vCPU-minutes."]}}